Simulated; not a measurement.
{"material": "amorphous Co₅₉B₃₀Ta₁₁", "nominal_atomic_percent": {"B": 30.0, "Co": 59.0, "Ta": 11.0}, "how_its_cells_were_made": "The learned potential PET-OMat-S 1.0 cooled 4 melts of about 100 atoms (starting temperature 3300 to 4000 K) at 92 to 110 K/ps, with its pressure corrected to DFT's, to 45% of their starting temperature, and then to 300 K in a few ps. VASP, in r²SCAN at one k-point, with collinear spin from a ferromagnetic start, then relaxed each glass's atoms and volume at 0 K. So fast a quench leaves more disorder than a real glass has, and the composition may really crystallise or unmix.", "cell": "Number 1 of 4. One cell's values scatter about the glass's.", "atoms_in_the_cell": {"B": 30, "Co": 59, "Ta": 11}, "structure": {"method": "A learned potential's quench, relaxed in r²SCAN by VASP.", "cubic_cell_side_angstrom": 9.954, "positions_angstrom": {"B": [[9.37, 6.47, 8.98], [6.46, 2.34, 0.05], [2.58, 8.79, 8.54], [7.9, 7.56, 8.89], [6.41, 4.81, 7.08], [4.71, 7.41, 1.8], [1.27, 4.93, 4.91], [5.2, 5.83, 4.46], [9.02, 2.6, 8.06], [3.22, 9.71, 3.9], [4.73, 5.31, 7.46], [8.08, 7.05, 5.19], [1.07, 7.59, 1.79], [0.92, 6.72, 5.31], [2.15, 3.77, 5.92], [4.36, 3.03, 3.47], [5.34, 0.87, 6.7], [0.08, 0.96, 8.48], [9.89, 0.2, 0.32], [5.45, 3.71, 0.49], [0.94, 2.2, 3.51], [0.35, 9.77, 5.39], [4.85, 6.87, 0.06], [2.04, 4.81, 2.1], [9.5, 3.91, 1.17], [7.33, 0.28, 6.62], [0.69, 9.08, 8.84], [3.55, 0.52, 0.69], [2.85, 2.33, 8.35], [2.57, 5.93, 8.15]], "Co": [[9.15, 1.04, 6.67], [8.22, 5.3, 2.72], [1.29, 7.08, 9.25], [3.07, 4.12, 7.5], [1.45, 2.79, 1.63], [6.98, 4.18, 9.04], [8.12, 6.04, 7.3], [8.19, 3.36, 4.15], [3.99, 7.25, 8.13], [4.83, 4.1, 5.6], [3.0, 1.25, 2.49], [7.3, 1.6, 8.23], [8.52, 9.56, 8.78], [7.03, 5.17, 5.08], [9.41, 2.19, 9.94], [1.73, 1.32, 9.69], [1.89, 1.01, 4.8], [0.29, 4.18, 3.12], [4.41, 7.91, 4.22], [9.33, 8.14, 0.65], [0.33, 3.1, 5.37], [5.85, 5.58, 1.29], [7.97, 9.35, 2.61], [9.18, 2.03, 2.28], [7.64, 0.81, 0.9], [7.98, 6.01, 0.5], [5.39, 2.18, 1.97], [8.15, 3.68, 6.7], [1.01, 2.67, 7.65], [9.45, 7.45, 3.33], [2.53, 3.56, 3.94], [1.73, 8.45, 4.73], [1.76, 9.1, 0.58], [6.59, 8.1, 0.67], [9.26, 1.21, 4.37], [9.3, 5.51, 5.0], [3.81, 4.02, 1.8], [6.2, 6.39, 8.67], [2.9, 8.34, 2.46], [4.51, 1.35, 4.48], [1.8, 7.6, 7.04], [2.84, 6.46, 0.92], [1.48, 0.13, 7.21], [4.05, 8.64, 0.2], [3.33, 2.0, 6.36], [1.59, 6.29, 3.39], [6.62, 2.11, 5.67], [7.03, 1.44, 3.4], [3.78, 2.43, 0.17], [0.31, 5.83, 1.23], [5.96, 4.22, 3.24], [3.78, 0.54, 8.41], [4.29, 4.99, 9.44], [9.28, 4.43, 9.12], [6.04, 9.53, 5.25], [3.93, 5.9, 3.01], [8.26, 9.13, 4.97], [7.45, 3.46, 1.4], [5.52, 0.62, 0.05]], "Ta": [[3.67, 9.16, 6.26], [1.82, 4.26, 9.7], [6.71, 7.22, 3.26], [5.17, 2.86, 7.99], [5.24, 9.66, 2.47], [3.17, 6.09, 5.67], [0.64, 9.8, 2.73], [6.02, 9.04, 8.23], [9.37, 8.15, 6.92], [5.91, 7.1, 6.22], [0.6, 5.23, 7.17]]}}, "density": {"method": "The volume that VASP's r²SCAN gave after the learned potential's quench.", "known_error": "Against 31 measured amorphous metals it was 3% high on average, and its root-mean-square error in a change was 9%.", "g_per_cm3": 9.75}}